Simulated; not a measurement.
{"formula": "K2PtH4", "space_group": "P4_2/mnm", "property": "relaxed structure and formation energy", "method": {"name": "r²SCAN", "program": "dft", "known_error": "On compounds other than oxides and halides in our tests, it missed measured formation enthalpies by 0.06 eV per atom and volumes by 1.6% on average. Its competing phases and elements may have used one too. Put on one zero, their energies agreed within 0.13 meV per atom in nine of ten, but about one magnetic run in fifty ended in another state."}, "notes": ["A learned potential took the relaxation's first steps, and DFT finished it. No distortion of lower symmetry was looked for, except any that an order of spins or orbitals brings, so the crystal may be unstable against one.", "The values with spin–orbit coupling rest on a further run, with no atom moved. All the others leave it out.", "The hull is built from a list of measured and predicted phases of these elements, in the same method. Most of those were relaxed by a learned potential and then loosely by DFT, which in a few left the potential's cell as it was.", "In our tests the cohesive energies of 22 transition metals missed by 0.4 eV per atom on average, and a compound carries its elements' errors in proportion.", "The formation energy leaves out zero-point energy, which matters with so much hydrogen.", "A label such as H1 counts that element's sites, in the structure's order.", "The formation energy is relative to bcc K, fcc Pt and H₂ molecules.", "The gap in r²SCAN is typically 20 to 30% too narrow, by our tests.", "With spin–orbit coupling a gap in r²SCAN is usually too narrow, so it needn't be nearer the real one than the gap without."], "caution": "Some of these results are doubtful; see the notes after them.", "values": {"formation_energy_eV_per_atom": -0.491, "energy_above_hull_meV_per_atom": 0, "cohesive_energy_eV_per_atom": 2.88, "band_gap_eV": 3.62, "gap_is_direct": false, "least_direct_gap_eV": 3.64, "density_g_per_cm3": 3.64, "volume_Å3_per_atom": 18.05, "magnetic_order": "none", "formation_energy_with_spin_orbit_eV_per_atom": -0.483, "band_gap_with_spin_orbit_eV": 3.3, "least_direct_gap_with_spin_orbit_eV": 3.31, "dimensions_of_bonding": 3, "is_polar": false, "nearest_neighbours_Å": {"Pt–H": 1.65, "K–H": 2.82}, "neighbours": {"K": "8 H (4 at 2.82 and 4 at 2.85 Å)", "Pt": "4 H at 1.65 Å [PtH₄ square]", "H1": "1 Pt at 1.65 Å and 4 K at 2.82 Å", "H2": "1 Pt at 1.65 Å and 4 K at 2.85 Å"}, "shortest_distances_of_other_pairs_Å": {"K–Pt": 3.45, "K–K": 3.95}, "lowest_mixture_of_other_formulas": [{"formula": "K3PtH5", "space_group": "P4/mbm", "share_of_atoms": 0.491, "formation_energy_eV_per_atom": -0.443, "structure_is_from": "the Materials Project"}, {"formula": "K2PtH6", "space_group": "Fm-3m", "share_of_atoms": 0.448, "formation_energy_eV_per_atom": -0.484, "structure_is_from": "the Materials Project"}, {"formula": "K7Pt12", "space_group": "P-1", "share_of_atoms": 0.061, "formation_energy_eV_per_atom": -0.321, "structure_is_from": "our own calculations"}], "energy_above_that_mixture_meV_per_atom": -37}, "structure": {"cell": {"a": 5.583, "c": 8.107}, "sites": [["K", "4d", 0, 0.5, 0.25], ["Pt", "2a", 0, 0, 0], ["H", "4e", 0, 0, 0.2032], ["H", "4f", 0.2088, 0.2088, 0]], "relaxed_in": "r²SCAN", "before_relaxation": {"source": "a calculated one from the Materials Project", "space_group": "P4_2/mnm", "cell": {"a": 5.578, "c": 8.112}, "sites": [["K", "4d", 0, 0.5, 0.25], ["Pt", "2a", 0, 0, 0], ["H", "4e", 0, 0, 0.2033], ["H", "4f", 0.2092, 0.2092, 0]]}}, "notes_on_the_results": {"notes": ["Another structure of this formula, one from the Materials Project in space group I4/mmm, lies 1 meV per atom above the crystal, which counts as a tie, and has nearly the same volume.", "The relaxed crystal is itself among the listed phases, one from the Materials Project, and the Materials Project or the COD lists a sample in its space group.", "No moments survive from a start with parallel spins.", "The band gap is indirect, from A to a point near k = (0.33, 0.33, 0). The least direct gap lies at a point near k = (0.33, 0.33, 0). Here k is in the reciprocal axes of the conventional cell."]}, "run_times": {"relaxation_and_ground_state": ["r²SCAN single point, 3 runs (14 atoms): from 9 s (150 k-points) to 10 s (36 k-points) on 4 vCPUs (AMD EPYC), summing to 29 s.", "r²SCAN relaxation (14 atoms, 36 k-points, 4 steps): 9 s on 4 vCPUs (AMD EPYC).", "r²SCAN single point with band energies, 2 runs (14 atoms, 36 k-points): 11 s (bands at 18 k-points) and 19 s (bands at 46 k-points) on 4 vCPUs (AMD EPYC).", "r²SCAN+SOC single point with band energies, 2 runs (14 atoms, 36 k-points): 6 s (bands at 11 k-points) and 9 s (with a search for the band edges over many further k-points) on 16 vCPUs (AMD EPYC).", "Together these used 8.5 vCPU-minutes."]}}